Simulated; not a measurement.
{"property": "adsorption energy", "adsorbate": "SiMe3(NHSiMe3)", "adsorbate_name": "hexamethyldisilazane", "adsorbate_formula": "C6H19NSi2", "surface": "α-cristobalite SiO₂(101) with 4.9 single silanols per nm²", "series": ["Adsorption of trimethylsilyl compounds, Me3SiX, on α-cristobalite SiO₂(101) with 4.9 single silanols per nm², changing the group X", "Adsorption of SiMe3(NHSiMe3) on hydroxylated crystalline oxides, changing the oxide", "Adsorption of SiMe3(NHSiMe3) on hydroxylated SiO₂, changing its form and face", "Adsorption of SiMe3(NHSiMe3) on the metals, nitrides and oxides that meet in selective deposition, changing the surface", "Adsorption of SiMe3(NHSiMe3) on α-cristobalite SiO₂(101), changing how the surface is ended"], "definition": "The energy of the slab with one adsorbate, less those of the relaxed clean slab and the free adsorbate, so that a negative one means binding. It has no zero-point, thermal or spin–orbit term.", "method": "Plane-wave PAW DFT, with a dipole correction and Gaussian smearing of 0.01 eV, extrapolated to none. r²SCAN+rVV10 relaxed the slabs at a cutoff of 570 eV with the Γ point. rev-vdW-DF2, RPBE-D3, HSE06-D3 and ωB97M-V are self-consistent single points on those structures, at 510 eV (570 for ωB97M-V). D3 is the dftd3 library's, with zero damping for RPBE and Becke–Johnson damping for HSE06. The free adsorbate is in a box, at Γ, relaxed from a conformer that the learned potential OrbMol chose. The DFT code's cutoffs are the middle of a smooth edge, and its single points have its search for lower electronic states. The slab's runs have no spin, and that with the adsorbate was tested for a magnetic state.", "slab": "The slab was cut from the bulk crystal, with two sheets of tetrahedra. Its lowest layers are held at the bulk's places, and their cut bonds are capped with H. Its top was annealed with the learned potential PET-MAD-S 1.6, and r²SCAN+rVV10 then chose among several forms. Its cell has 64 O, 32 Si and 16 H, and one adsorbate on one side, which is 0.61 per nm².", "search": "The learned potential PET-MAD with D3 and another learned potential proposed poses from 240 starts and 48 further moves. DFT took a few steps in 10 trials, and went on to relax 4. The search was for the whole molecule, and didn't look for its reactions, whose products may lie much lower. Starts were put in contact, so a barrier may lie between the gas and a structure here.", "known_errors": "Against 14 measured energies of small molecules on hydroxylated silica, r²SCAN+rVV10 failed our check. It missed them by 0.51 eV on average (95% of their mean), mostly binding too strongly, and changes between like cases by 0.30 eV (326%). The other methods' errors in the energies were 83% in rev-vdW-DF2, 78% in RPBE-D3, 101% in HSE06-D3 and 93% in ωB97M-V. All but one of those cases set a powder against the best site of a small patch of glass, which has deep hollows and strained Si. They leave out additions across a Si–O bond, by a rule made after the first results. On quartz, the one crystal, r²SCAN+rVV10's error was 5%. None of those adsorbates had Si. In 76 adsorptions of molecules on silicon and, less often, its oxide and nitride, mostly weak ones, the mean differences from our values corrected to CCSD(T) were 8% (0.05 eV) for r²SCAN+rVV10, 10% for rev-vdW-DF2, 12% for ωB97M-V, 15% for RPBE-D3 and 17% for HSE06-D3. In 70 random cases, two searches that were at least as thorough as this one differed by over 0.05 eV in five (by up to 1.2 eV, or about 50%), and in a sixth only one of them found a minimum with the molecule whole. So a lower structure is missed in a few per cent or more. In 25 cases, 1.3 to 2 times the area moved the energy by 0.02 eV on average (1%), and 0.19 at most. In 27 cases on nine crystalline faces, a slab half as thick again moved it by 0.01 eV on average (1%) and 0.08 at most, but on rutile TiO₂(110) the thickness moved it by up to 0.3 eV (12%).", "adsorption_energy_eV": {"r²SCAN+rVV10": -0.9, "rev-vdW-DF2": -0.82, "RPBE-D3": -0.85, "HSE06-D3": -0.99, "ωB97M-V": -0.91}, "agreement": "The 5 functionals agree on the sign. They span 0.17 eV, or 19% of r²SCAN+rVV10's value.", "log10_of_the_desorption_rate_per_s": {"about": "Only an estimate, which takes the binding energy for the barrier. Its prefactor of 1e16 per second is assumed, and could be off by two or three powers of ten. Each 0.1 eV of error in the energy is about another, and r²SCAN+rVV10 mostly binds too strongly, so the true rate is probably higher, and may lie outside the range. A reaction may come first.", "150 °C": {"r²SCAN+rVV10": 5, "range_over_the_functionals": [4, 6]}, "300 °C": {"r²SCAN+rVV10": 8, "range_over_the_functionals": [7, 9]}}, "in_r²SCAN+rVV10": {"geometry": {"about": "A bond here is a distance within 0.4 Å of the sum of two covalent radii, or 0.3 Å with H.", "binding": "No atom of it is within bonding distance of the surface. It accepts 1 hydrogen bond.", "hydrogen_bonds_ang": [{"surface O–H···N": 1.75}], "height_of_its_lowest_C_over_the_outermost_O_ang": 1.23, "its_most_changed_bonds_free_and_adsorbed_ang": {"Si–N": [[1.732, 1.767], [1.732, 1.763]], "Si–C": [[1.871, 1.86], [1.871, 1.863], [1.869, 1.862], [1.872, 1.871]]}, "largest_move_in_the_slab_but_for_H_ang": {"O": 0.23}, "shortest_distance_to_its_periodic_images_ang": 5.84}, "parts_of_the_energy_eV": {"straining_the_slab": 0.16, "straining_the_adsorbate": 0.09, "between_its_periodic_images_without_the_slab": 0.0, "joining_the_two_in_those_shapes": -1.15}, "rVV10's_term_within_the_whole_eV": -0.46, "bader_charges_e": {"net_on_the_adsorbate's_atoms": 0.08, "at_its_closest_bonds_before_and_after": {"surface H (which had bonds to 1 O)": [0.62, 0.63], "adsorbate N (which had bonds to 1 H and 2 Si)": [-1.99, -1.93]}}, "dipole_of_the_free_adsorbate_debye": 0.47, "shift_of_the_vacuum_level_on_adsorption_eV": -0.47, "other_relaxed_structures": [{"binding": "No atom of it is within bonding distance of the surface. It donates 1 hydrogen bond and accepts 1 hydrogen bond.", "energy_from_the_same_zero_eV": -0.77}], "structure": {"about": "In Å, from the slab's nearest atom, with z along the outward normal.", "cell_ang": [[12.857, 0.0, 0.0], [-2.052, 12.692, 0.0], [0.0, 0.0, 32.0]], "adsorbate": ["Si 2.28 0.99 1.47", "C 2.95 0.82 3.20", "H 2.74 -0.17 3.62", "H 4.04 0.95 3.22", "H 2.52 1.56 3.88", "C 3.05 -0.31 0.38", "H 2.79 -1.33 0.70", "H 4.14 -0.24 0.39", "H 2.73 -0.21 -0.66", "C 2.65 2.69 0.81", "H 2.30 3.49 1.47", "H 2.21 2.84 -0.17", "H 3.73 2.80 0.70", "C -2.33 1.07 1.90", "Si -0.70 1.98 1.79", "C -0.39 2.89 3.39", "C -0.75 3.19 0.38", "N 0.53 0.75 1.50", "H -2.53 0.51 0.98", "H -3.15 1.78 2.05", "H -2.35 0.36 2.73", "H -0.37 2.21 4.24", "H 0.56 3.43 3.37", "H -1.17 3.63 3.58", "H -1.64 3.82 0.48", "H -0.82 2.70 -0.59", "H 0.11 3.85 0.35", "H 0.31 -0.09 2.02"], "nearest_atoms_of_the_slab": ["H 0.00 0.00 0.00", "H -2.76 -0.92 -0.85", "H -3.81 1.80 -0.67", "O 5.48 2.42 -1.19", "O 1.12 1.26 -2.20", "O -1.48 1.06 -2.64", "O 2.31 3.58 -2.81", "O -0.37 -0.46 -0.81", "O 2.27 -2.11 -2.63", "O -3.66 -0.81 -1.19", "O 1.67 5.61 -1.20", "H 2.58 5.56 -0.87", "O 3.65 1.39 -2.85", "O 3.28 -3.71 -0.86", "O -2.62 4.35 -2.21", "H 5.26 4.91 -0.73", "O -0.09 4.52 -2.90", "Si -0.13 0.23 -2.24", "Si 2.19 2.00 -3.15", "H 6.40 2.40 -0.90", "O -4.24 2.64 -0.86", "O 4.86 -1.99 -2.19", "Si 3.58 -2.98 -2.28", "Si 1.45 4.93 -2.67", "H 0.69 -3.73 -0.81", "Si -3.89 3.35 -2.29", "O 4.88 5.78 -0.88", "Si -1.56 5.13 -3.15"]}}, "orbital_levels_from_the_vacuum_eV": {"about": "A thin slab's edges differ from a thick crystal's, and may be those of either face. An empty level within 1.2 eV of the vacuum is left out.", "r²SCAN+rVV10": {"clean_slab_over_the_whole_zone": {"highest_filled": -8.31, "lowest_empty": -1.59}, "free_adsorbate": {"highest_filled": -5.75}, "with_the_adsorbate_on_the_mesh": {"highest_filled": -6.35, "shares_of_those_on_the_adsorbate": [0.89]}}, "HSE06": {"clean_slab_over_the_whole_zone": {"highest_filled": -9.17, "lowest_empty": -1.4}, "free_adsorbate": {"highest_filled": -6.41}, "with_the_adsorbate_on_the_mesh": {"highest_filled": -6.99, "shares_of_those_on_the_adsorbate": [0.9]}}}, "runs_below": "They are those on the slab with its adsorbate, and any that ran out of memory. The references' had like inputs, and are left out with their warnings. The first steps were stopped after six on purpose, which the DFT code can call a failure.", "run_times": ["run in the DFT code that needed more memory, 4 runs: 43 to 88 s each on 8 vCPUs (AMD EPYC).", "relaxations with a learned potential, and not DFT (140 atoms): 58 s on one shared H100.", "search for poses with the learned potential PET-MAD-S 1.6.0 and D3 (140 atoms): 2,067 s on 16 vCPUs (AMD EPYC).", "r²SCAN+rVV10 first steps from several poses in the DFT code, 3 runs (140 atoms): 228 to 430 s each on 8 vCPUs (AMD EPYC).", "r²SCAN+rVV10 relaxation, 4 runs (140 atoms): 43 to 267 s each on 8 vCPUs (AMD EPYC).", "r²SCAN+rVV10 single point, 3 runs (140 atoms): 51 to 84 s each on 16 vCPUs (AMD EPYC).", "rev-vdW-DF2 and RPBE single points (140 atoms): 39 s on 8 vCPUs (AMD EPYC).", "HSE06 single point (140 atoms): 16 s on one H200.", "ωB97M-V single point (140 atoms): 20 s on one H200."]}